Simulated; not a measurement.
{"material": "amorphous SiO₂", "defect": "I in place of O", "method": "These results are calculated by density functional theory, in the hybrid HSE06 unless a key names another functional. The film is modelled by 6 periodic cells, with no surface, which were chosen from 12 for a low energy, a wide gap and few dangling bonds. First the learned potential PET-MAD-S 1.6 quenched them from the melt at about 80 K/ps, with springs to keep hot anions from pairing. r²SCAN then aged each by keeping whichever of over 100 local disturbances lowered it, and r²SCAN+rVV10 relaxed it to zero stress. Plain r²SCAN then relaxed its atoms once more. Each site is a random O atom of a cell. The film only relaxes about the defect, and isn't melted or annealed with it, so an impurity that was there during growth may be bonded otherwise. Our plane-wave PAW DFT code relaxed each charge at fixed volume and spin, first in r²SCAN (500 eV) from distorted starts and from the neighbouring charges' structures, and then in HSE06 (450 eV) from the best of those, at the k-point (¼, ¼, ¼), with Γ too for the band edges. Spin–orbit coupling and zero-point motion are left out. Charged cells have Kumagai and Oba's correction, and vertical levels that of Gake et al., both in our own code, with the film's dielectric constants from perturbation theory in r²SCAN, at Γ in one to three of its cells.", "known_error": "In our tests, mostly on vacancies, H and main-group guests in oxides and nitrides, a site's thermodynamic level in HSE06 moved by 0.05 eV in VASP at the same structures (root mean square), by 0.2 in a cell four times as large, and by 0.2 with 60% more starts, which moved a mean of six sites by 0.1. Most hardly moved, and a few by 1 eV or more. Those starts moved HSE06's vertical levels by 0.4 eV, and formation energies in both HSE06 and r²SCAN by 0.2, apart from two sites in Si₃N₄. Where we compared them, HSE06's gaps of such cells lay from about 1.5 eV under measured ones (SiO₂ and AlN) to about 1 over (Nb₂O₅), so whether a level near an edge is in a real film's gap isn't settled.", "check_against_measurements": "In HSE06, eleven vertical levels in amorphous oxides were 0.9 eV from measured absorption, photoemission and detrapping energies (root mean square), which misses our bar of 0.6, though an absorption also has the attraction that these leave out. The error in a change was 1.2 eV, against 2.1 for predicting none. HSE06's thermodynamic levels in two silicate glasses failed against redox potentials in melts: under 80% of pairs were in order, and changes were worse than predicting none. A melt compensates each charge and these cells don't, and the errors follow the defect's charge, by about 1 eV for each unit.", "warnings": ["Some of these results are doubtful; see the notes after them."], "definitions": "A level is the Fermi level at which two relaxed charges are equal in energy, whatever barrier lies between them. A vertical level keeps the atoms of its first charge, and has no attraction between electron and hole. Each method's edges are its own highest filled and lowest empty levels of the same cell with nothing added. They can be tail states, and they and the film's own traps can lie on the miscoordinated atoms that a fast quench leaves. U is the level at which a charge gains an electron less that at which it loses one. It is given only at sites where every carrier is on or beside the defect, so its mean needn't be the difference of the mean levels. A carrier counts as spread if under about half of it lies in a sphere of 15 atoms' volume. So small a cell can't hold a shallow, hydrogen-like state. A state with no unpaired electron is spin-restricted. Each method has its own state of each charge, which is the lowest that it found, except that one with a spread carrier has to be 0.7 eV lower to count, and one with a carrier trapped elsewhere 0.5 eV. Charges that weren't tried can be lower, as the film itself can trap further carriers. A bond is any contact within 0.45 Å of the covalent radii's sum that no third atom bridges at over 80°. Formation energies have the Fermi level at the method's own valence edge, and exchange atoms with solid I₂ and O₂ molecules. They leave out what the glass itself gained, where undoing the defect shows a gain. An atom's spin or share is that in its Voronoi cell.", "charges_tried": ["+1", "0", "−1"], "site": "4 of 6", "place_angstrom": [10.17, 10.09, 9.67], "bonds_of_the_O_that_was_there_in_r2scan": "Si at 1.60, Si at 1.60 Å", "the_host_cells_atoms_by_number_of_bonds_in_r2scan": {"O": {"2": 72}, "Si": {"4": 36}}, "structure_before_relaxing_made_from_the_r2scan_host": {"lattice_angstrom": [[11.41, 0.223, 0.147], [0.223, 12.046, -0.093], [0.147, -0.094, 12.041]], "positions_angstrom": {"O1": [6.45, 6.72, 9.76], "O2": [2.23, 5.91, 9.3], "O3": [4.02, 2.93, 5.45], "O4": [10.4, 8.56, 7.47], "O5": [5.74, 7.65, 3.22], "O6": [7.11, 5.96, 4.76], "O7": [0.32, 7.21, 5.34], "O8": [8.82, 6.35, 10.98], "O9": [1.37, 2.46, 5.57], "O10": [2.19, 7.84, 0.59], "O11": [10.82, 7.59, 9.81], "O12": [8.54, 3.82, 3.38], "O13": [9.56, 9.75, 0.67], "O14": [0.62, 6.13, 2.06], "O15": [2.11, 3.49, 10.1], "O16": [2.99, 0.72, 0.73], "O17": [9.32, 1.79, 11.4], "O18": [7.53, 3.39, 10.34], "O19": [2.1, 5.39, -0.1], "O20": [8.38, 8.29, 9.2], "O21": [4.98, 0.57, 4.84], "O22": [0.73, 9.84, 1.33], "O23": [11.16, 5.97, 7.54], "O24": [3.62, 11.52, 2.97], "O25": [10.0, 3.88, 6.52], "O26": [7.49, 8.54, 4.92], "O27": [10.43, 8.42, 2.69], "O28": [8.2, 3.86, 0.78], "O29": [3.13, 5.92, 2.19], "O30": [2.86, -0.24, 10.22], "O31": [2.95, 11.1, 7.57], "O32": [11.42, 5.29, 10.76], "O33": [10.65, 7.32, 0.34], "O34": [8.27, 2.16, 5.46], "O35": [7.47, 8.48, 11.68], "O36": [3.11, 10.21, 0.08], "O37": [9.35, 5.94, 2.15], "O38": [6.85, 1.59, 12.06], "O39": [8.44, 2.44, 8.03], "O40": [0.8, 11.22, 8.96], "O41": [5.89, 10.27, 3.75], "O42": [2.76, 7.3, 4.4], "O43": [5.35, 11.64, 11.32], "O44": [9.19, 6.81, 5.99], "O45": [11.1, 11.71, 11.49], "O46": [2.26, 4.69, 4.49], "O47": [6.73, 4.58, 8.16], "O48": [2.59, 4.38, 7.09], "O49": [1.54, 11.88, 5.49], "O50": [7.61, 9.15, 2.22], "O51": [5.39, 0.44, 1.81], "O52": [3.8, 2.08, 2.99], "O53": [6.28, 2.6, 3.87], "O54": [11.81, 1.99, 10.95], "O55": [10.29, 11.2, 2.79], "O56": [11.46, 3.49, 8.66], "O57": [3.84, 10.42, 5.31], "O58": [6.74, 5.4, 2.25], "O59": [1.11, 9.35, 10.81], "O60": [11.14, 1.33, 4.03], "O61": [2.44, 7.03, 6.97], "O62": [10.72, 1.42, 1.46], "O63": [1.68, 9.3, 5.96], "O64": [4.7, 5.42, 4.09], "O65": [1.8, 1.4, 8.53], "O66": [9.22, 4.8, 8.84], "O67": [4.54, 5.96, 8.07], "O68": [8.6, 1.27, 3.06], "O69": [7.46, 11.13, 0.4], "O70": [6.77, 7.05, 7.12], "O71": [10.57, 1.37, 6.57], "Si72": [7.89, 2.45, 3.93], "Si73": [8.23, 4.77, 2.11], "Si74": [3.82, 0.72, 2.11], "Si75": [6.12, 0.23, 0.39], "Si76": [1.97, 6.35, 1.17], "Si77": [8.0, 2.65, 11.69], "Si78": [2.95, 5.78, 7.85], "Si79": [3.76, 11.54, 11.54], "Si80": [0.41, 1.15, 5.37], "Si81": [2.25, 11.88, 8.77], "Si82": [7.95, 3.77, 8.85], "Si83": [1.83, 7.72, 5.65], "Si84": [2.46, 10.69, 6.08], "Si85": [10.61, 7.2, 6.61], "Si86": [1.05, 2.46, 9.49], "Si87": [10.56, 6.99, 1.92], "Si88": [4.66, 11.19, 4.19], "Si89": [10.52, 4.55, 7.9], "Si90": [2.54, 3.59, 5.66], "Si91": [7.95, 9.63, 0.71], "Si92": [9.93, 8.66, 9.0], "Si93": [10.43, 6.55, 10.97], "Si94": [10.15, 0.79, 2.86], "Si95": [11.5, 10.68, 10.33], "Si96": [10.6, 9.87, 1.92], "Si97": [6.05, 6.09, 3.54], "Si98": [10.74, 1.23, 11.89], "Si99": [1.75, 9.32, 0.18], "Si100": [3.17, 5.84, 3.8], "Si101": [6.7, 8.92, 3.54], "Si102": [7.73, 7.46, 10.43], "Si103": [1.66, 4.98, 10.49], "Si104": [4.8, 2.09, 4.31], "Si105": [9.32, 2.41, 6.65], "Si106": [7.63, 7.13, 5.74], "Si107": [6.13, 6.09, 8.27], "I108": [10.17, 10.09, 9.67]}}, "gap_in_hse06_ev": 7.47, "gap_in_r2scan_ev": 6.37, "levels": [{"charges": "+1/0", "above_valence_edge_in_hse06_ev": 5.13, "below_conduction_edge_in_hse06_ev": 2.34, "above_valence_edge_in_r2scan_ev": 4.19}, {"charges": "0/−1", "above_valence_edge_in_hse06_ev": 4.29, "below_conduction_edge_in_hse06_ev": 3.18, "above_valence_edge_in_r2scan_ev": 3.42}, {"charges": "+1/−1", "above_valence_edge_in_hse06_ev": 4.71, "below_conduction_edge_in_hse06_ev": 2.76, "above_valence_edge_in_r2scan_ev": 3.8}], "vertical_levels": [{"from_charge": "0", "to_charge": "+1", "above_valence_edge_in_hse06_ev": 2.19, "below_conduction_edge_in_hse06_ev": 5.28}, {"from_charge": "0", "to_charge": "−1", "above_valence_edge_in_hse06_ev": 6.95, "below_conduction_edge_in_hse06_ev": 0.53}, {"from_charge": "−1", "to_charge": "0", "above_valence_edge_in_hse06_ev": 2.99, "below_conduction_edge_in_hse06_ev": 4.48}], "u_by_charge_in_hse06_ev": {"0": -0.85}, "states_in_hse06": [{"charge": "+1", "unpaired_electrons": 0, "lowest_of_the_charges_tried_at_fermi_levels": "below 4.71 eV", "formation_energy_in_r2scan_ev": 1.56, "correction_included_in_hse06_ev": 0.48, "bonds_of_the_added_I": "Si at 2.38 Å", "unpaired_electrons_tried_in_either_method": [0], "starts": {"HSE06": 1, "r²SCAN": 12}, "largest_force_ev_per_angstrom": 0.04, "relaxed_positions_of_atoms_that_moved_over_0.15_angstrom": {"O1": [7.01, 6.75, 9.56], "O2": [3.1, 5.65, 9.53], "O3": [4.15, 2.97, 5.36], "O4": [10.03, 8.79, 7.32], "O6": [7.2, 5.92, 4.58], "O7": [0.5, 7.47, 5.65], "O8": [9.67, 7.56, 9.98], "O9": [1.55, 2.5, 5.62], "O10": [1.96, 7.77, 0.44], "O11": [9.98, 10.41, 9.36], "O12": [8.59, 3.78, 3.22], "O13": [9.5, 9.99, 0.76], "O14": [0.42, 6.07, 1.91], "O15": [1.85, 3.56, 10.36], "O16": [2.79, 0.46, 0.93], "O17": [8.99, 1.38, 11.62], "O18": [7.44, 3.16, 10.3], "O19": [2.27, 5.32, 0.1], "O20": [7.87, 9.07, 8.93], "O22": [0.58, 9.79, 1.27], "O23": [10.89, 6.33, 7.76], "O24": [3.58, 11.44, 3.19], "O25": [10.01, 4.15, 6.67], "O26": [7.59, 8.48, 4.71], "O27": [10.29, 8.37, 2.68], "O28": [8.06, 3.72, 0.67], "O29": [2.91, 6.33, 2.47], "O30": [2.66, 0.28, 10.37], "O31": [3.05, 11.6, 7.7], "O32": [12.08, 6.35, 10.49], "O33": [10.4, 7.45, 0.31], "O34": [8.34, 2.49, 5.51], "O35": [7.75, 8.44, 11.54], "O36": [2.59, 10.19, -0.44], "O37": [9.17, 5.92, 1.96], "O38": [6.49, 1.52, 12.02], "O39": [8.6, 2.5, 8.07], "O40": [1.1, 10.82, 9.05], "O42": [2.97, 7.39, 4.87], "O43": [5.07, 11.47, 11.31], "O44": [9.45, 6.88, 5.59], "O45": [11.21, 11.7, 11.33], "O46": [2.31, 4.8, 4.64], "O48": [2.94, 4.41, 7.15], "O50": [7.46, 9.23, 2.07], "O51": [5.28, 0.15, 1.79], "O54": [11.32, 2.25, 11.11], "O55": [10.37, 11.13, 3.02], "O56": [11.42, 3.9, 8.85], "O57": [3.96, 10.54, 5.58], "O58": [6.62, 5.27, 2.15], "O59": [0.43, 8.88, 10.75], "O60": [11.33, 1.32, 4.03], "O61": [2.45, 7.0, 7.4], "O62": [10.66, 1.2, 1.5], "O63": [1.95, 9.4, 6.49], "O65": [1.17, 1.43, 8.73], "O66": [9.11, 4.87, 9.08], "O67": [4.9, 6.23, 7.83], "O68": [8.71, 1.2, 3.29], "O69": [7.3, 11.08, 0.12], "O70": [7.25, 6.96, 6.97], "O71": [10.67, 1.62, 6.52], "Si73": [8.12, 4.68, 1.97], "Si74": [3.77, 0.54, 2.22], "Si75": [5.89, 0.1, 0.3], "Si77": [7.78, 2.44, 11.69], "Si78": [3.36, 5.78, 7.94], "Si79": [3.48, 11.56, 11.54], "Si80": [0.55, 1.23, 5.39], "Si81": [2.12, 12.07, 8.9], "Si83": [2.01, 7.83, 6.1], "Si84": [2.59, 10.86, 6.33], "Si85": [10.56, 7.43, 6.61], "Si86": [0.72, 2.64, 9.7], "Si87": [10.38, 6.97, 1.85], "Si88": [4.71, 11.18, 4.34], "Si89": [10.38, 4.85, 8.09], "Si90": [2.72, 3.64, 5.71], "Si92": [9.08, 9.79, 8.15], "Si93": [11.0, 7.47, 10.85], "Si94": [10.23, 0.71, 3.0], "Si95": [11.32, 10.63, 10.16], "Si96": [10.5, 9.87, 2.03], "Si98": [10.53, 1.13, 11.95], "Si99": [1.44, 9.21, 0.07], "Si100": [3.18, 6.02, 4.02], "Si102": [8.04, 7.91, 10.04], "Si103": [2.0, 5.15, 10.58], "Si105": [9.42, 2.64, 6.67], "Si106": [7.86, 7.08, 5.48], "Si107": [6.48, 6.13, 8.13], "I108": [8.07, 11.42, 6.75]}}, {"charge": "0", "unpaired_electrons": 1, "carriers": "on or beside the defect", "formation_energy_in_r2scan_ev": 5.75, "bonds_of_the_added_I": "Si at 2.45 Å", "atoms_with_most_spin": [{"atom": "Si92", "spin": 0.59, "from_the_added_atom_angstrom": 2.5, "bonds": "O at 1.62, O at 1.62, I at 2.45 Å"}, {"atom": "I108", "spin": 0.18}], "other_minima": [{"uncorrected_energy_over_this_in_hse06_ev": -0.44, "unpaired_electrons": 1, "carriers": "some trapped elsewhere in the film"}], "unpaired_electrons_tried_in_either_method": [1], "starts": {"HSE06": 2, "r²SCAN": 17}, "largest_force_ev_per_angstrom": 0.047, "relaxed_positions_of_atoms_that_moved_over_0.15_angstrom": {"O1": [6.68, 6.86, 9.53], "O2": [2.87, 5.61, 9.42], "O3": [4.22, 2.82, 5.47], "O4": [10.02, 8.73, 7.28], "O5": [5.67, 7.5, 3.04], "O6": [7.19, 5.89, 4.53], "O7": [0.4, 7.36, 5.53], "O8": [9.2, 6.97, 10.3], "O9": [1.59, 2.26, 5.61], "O10": [2.29, 7.95, 1.1], "O11": [10.83, 8.89, 10.05], "O12": [8.66, 3.84, 3.12], "O13": [9.44, 9.92, 0.79], "O14": [0.45, 6.11, 1.97], "O15": [1.67, 3.59, 10.49], "O16": [2.87, 0.86, 0.85], "O17": [9.01, 1.33, 11.58], "O18": [7.45, 3.05, 10.24], "O19": [2.1, 5.67, -0.08], "O20": [8.06, 9.03, 9.06], "O21": [5.25, 0.54, 4.67], "O22": [0.61, 9.87, 1.42], "O23": [10.84, 6.24, 7.7], "O24": [3.46, 11.7, 3.18], "O25": [10.06, 4.04, 6.62], "O26": [7.39, 8.47, 4.71], "O27": [10.28, 8.37, 2.67], "O28": [8.2, 3.79, 0.55], "O29": [2.95, 5.77, 2.36], "O30": [2.48, -0.27, 10.49], "O31": [2.96, 11.31, 7.75], "O32": [11.78, 6.24, 10.29], "O33": [10.67, 7.59, 0.25], "O34": [8.43, 2.44, 5.37], "O36": [3.15, 10.36, 0.48], "O37": [9.22, 5.99, 1.78], "O38": [6.58, 1.64, 12.2], "O40": [0.8, 10.78, 8.93], "O41": [5.57, 10.08, 3.67], "O42": [2.85, 7.16, 4.62], "O43": [5.13, 11.78, 11.26], "O44": [9.33, 6.88, 5.59], "O45": [11.0, 11.42, 11.24], "O46": [2.35, 4.56, 4.66], "O48": [2.86, 4.18, 7.18], "O49": [1.44, 11.7, 5.63], "O50": [7.38, 9.21, 2.09], "O51": [5.22, 0.22, 1.82], "O52": [3.95, 2.16, 2.99], "O53": [6.43, 2.66, 3.79], "O54": [11.37, 1.96, 10.99], "O55": [10.24, 11.09, 3.04], "O56": [11.47, 3.7, 8.75], "O57": [3.94, 10.68, 5.53], "O58": [6.68, 5.26, 2.08], "O59": [1.51, 9.28, 11.04], "O60": [11.3, 1.23, 4.0], "O61": [2.37, 6.79, 7.17], "O62": [10.71, 1.01, 1.41], "O63": [2.03, 9.2, 6.27], "O65": [1.47, 1.36, 8.8], "O66": [9.16, 4.69, 9.03], "O67": [4.77, 6.06, 7.75], "O69": [7.28, 11.15, 0.23], "O70": [7.09, 6.94, 6.95], "O71": [10.64, 1.49, 6.51], "Si72": [8.04, 2.54, 3.84], "Si73": [8.2, 4.73, 1.86], "Si75": [5.93, 0.23, 0.37], "Si76": [1.92, 6.39, 1.32], "Si77": [7.87, 2.46, 11.67], "Si78": [3.23, 5.62, 7.86], "Si79": [3.59, 11.64, 11.71], "Si81": [2.04, 11.84, 8.94], "Si83": [1.95, 7.65, 5.88], "Si84": [2.55, 10.73, 6.29], "Si85": [10.5, 7.36, 6.58], "Si86": [0.77, 2.52, 9.69], "Si87": [10.45, 7.03, 1.75], "Si89": [10.43, 4.72, 8.05], "Si90": [2.73, 3.42, 5.74], "Si92": [9.16, 9.8, 8.14], "Si93": [10.7, 7.38, 10.7], "Si94": [10.21, 0.65, 2.92], "Si95": [11.7, 10.22, 10.4], "Si96": [10.49, 9.86, 2.03], "Si97": [6.05, 5.97, 3.39], "Si98": [10.53, 0.88, 11.86], "Si99": [1.86, 9.38, 0.53], "Si100": [3.19, 5.73, 3.94], "Si101": [6.51, 8.84, 3.39], "Si102": [7.84, 7.84, 10.12], "Si103": [1.76, 5.2, 10.49], "Si104": [4.99, 2.09, 4.26], "Si105": [9.42, 2.55, 6.61], "Si106": [7.74, 7.07, 5.47], "Si107": [6.34, 6.1, 8.12], "I108": [7.82, 11.27, 6.69]}}, {"charge": "−1", "unpaired_electrons": 0, "carriers": "on or beside the defect", "lowest_of_the_charges_tried_at_fermi_levels": "above 4.71 eV", "formation_energy_in_r2scan_ev": 9.17, "correction_included_in_hse06_ev": 0.2, "bonds_of_the_added_I": "Si at 2.83 Å", "shortest_new_or_shortened_unbridged_contacts_between_the_films_cations": ["Si92–Si95 at 2.31 Å"], "unpaired_electrons_tried_in_either_method": [0, 2], "starts": {"HSE06": 1, "r²SCAN": 23}, "largest_force_ev_per_angstrom": 0.022, "relaxed_positions_of_atoms_that_moved_over_0.15_angstrom": {"O20": [8.45, 8.5, 9.43], "O28": [8.04, 3.87, 0.75], "O35": [7.4, 8.42, 11.82], "O45": [10.79, 11.57, 11.24], "O54": [11.73, 1.84, 10.93], "O62": [10.71, 1.16, 1.37], "Si92": [9.97, 8.99, 9.06], "Si95": [11.35, 10.47, 10.18], "Si98": [10.62, 1.06, 11.8], "I108": [8.58, 11.23, 8.02]}}], "notes_on_the_results": {"warnings": ["HSE06 often shares a hole between two O in silica, as at five of our six sites of Al there, where spin resonance finds it on one."]}}